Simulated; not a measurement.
{"formula": "La2AgGaSe5", "space_group": "Cmc2_1", "property": "lattice thermal conductivity", "of": {"temperature_K": 600}, "method": {"name": "the phonons' Boltzmann equation with three-phonon, four-phonon and isotope scattering, and wave-like tunnelling between branches, on forces from r²SCAN+rVV10", "program": "The DFT code, phono3py 4.13 and FourPhonon 1.3, with our own scripts for the force constants", "known_error": "In our tests near 300 K, some in PBEsol, crystals that were too anharmonic for this method or had imaginary modes came out at 0.3 to 4 times the measured value."}, "notes": ["The crystal is taken as perfectly ordered, and any mixing of its elements on one kind of site, as in a solid solution, would usually lower the conductivity, and greatly if their masses differ widely.", "An element's sites are numbered in the order in which the structure lists them.", "Wavevectors q are in the reciprocal axes of the conventional cell.", "The remaining notes are on the crystal's structure and ground state.", "r²SCAN+rVV10 puts Cu's and Ag's filled d levels too high, so such a compound's gap is typically 0.6 to 1.1 eV too narrow, and can close."], "caution": "Some of these results are doubtful; see the notes after them.", "structure": {"cell": {"a": 4.09, "b": 18.306, "c": 11.898}, "sites": [["Ag", "4a", 0, 0.2245, 0], ["La", "4a", 0, 0.1214, 0.3393], ["La", "4a", 0, 0.1277, 0.7219], ["Ga", "4a", 0, 0.4315, 0.5717], ["Se", "4a", 0, 0.0409, 0.9642], ["Se", "4a", 0, 0.2909, 0.348], ["Se", "4a", 0, 0.3157, 0.6658], ["Se", "4a", 0, 0.3671, 0.0267], ["Se", "4a", 0, 0.4979, 0.748]], "relaxed_in": "r²SCAN+rVV10", "starting_structure": "a calculated one from the Alexandria database"}, "values": {"conductivity_W_per_m_K": null}, "ground_state": {"method": "r²SCAN+rVV10", "program": "dft", "energy_above_hull_meV_per_atom": 25, "magnetic_order": "none"}, "notes_on_the_results": {"notes": ["The conductivity isn't settled, since at 600 K the calculated widths of its phonons are on average 10.9% of their frequencies, and we trust this perturbation theory only up to 8%. Without four-phonon scattering, whose calculated rates are unsure once they are so high, the mean width would be 6.8%. The fitted force constants give no imaginary phonon.", "The solution itself came to 0.50 W/(m K), as a mean over directions. That and the figures below may be far off, and count as no values. In our tests, crystals that were too anharmonic mostly came out at 0.4 to 0.9 times their measured conductivities, but CuI at 4 times. The force constants were fitted to the forces in 78 randomly displaced supercells, with Born charges found by perturbation theory with r²SCAN.", "By direction, the solution came to 0.67 W/(m K) along a, 0.37 along b and 0.47 along c.", "The heat capacity is 1.66 MJ/(m³ K). In displacements as large as classical thermal motion's, the cubic forces are 28% of the harmonic ones. The strongest bonds set that figure, which says little of a loosely held atom. Over all the modes, most of which carry little heat, the phonons' widths are on average 10.9% of their frequencies, and would be 6.8% without four-phonon scattering. Four-phonon collisions make 32% of the scattering of those that carry the heat.", "Half of the heat is carried by phonons below 29 cm⁻¹, and nine tenths below 133, in a spectrum that reaches 274 and whose widest gap runs from 198 to 214. Half is carried by free paths of over 4.4 nm, in modes that hold 0.42% of the heat capacity. Half is carried by phonons that are faster than 1.7 km/s, and half by those that live longer than 2.7 ps. These medians follow whichever modes still carry the heat, so more scattering can raise them.", "By frequency, in steps of 20 cm⁻¹ from zero, the shares of the heat are 29, 33, 6, 8, 7, 5, 4, 2, 1 and 2%, with 4% above 200. By branch, counted from the lowest at each wavevector, the first 6 carry 28, 15, 18, 2, 1 and 1%, and the other 48 together 36%.", "These are the 8 modes with the largest shares of the heat on this mesh of 390 wavevectors, each with its number of equivalent wavevectors, its frequency, speed and lifetime, and their joint share: branch 3 at q = (0, 0, 1/5), ×2, 21 cm⁻¹, 3.6 km/s, 13 ps, 5.1%; branch 1 at q = (0, 1/3, 0), ×2, 11 cm⁻¹, 1.8 km/s, 47 ps, 5.1%; branch 3 at q = (0, 1/3, 0), ×2, 21 cm⁻¹, 3.3 km/s, 11 ps, 4.5%; branch 1 at q = (0, 0, 1/5), ×2, 10 cm⁻¹, 1.7 km/s, 46 ps, 4.5%; branch 2 at q = (0, 1/3, 0), ×2, 12 cm⁻¹, 2.0 km/s, 29 ps, 4.0%; branch 1 at q = (1/13, 0, 0), ×2, 13 cm⁻¹, 2.0 km/s, 25 ps, 3.8%; branch 3 at q = (0, 1/3, 1/5), ×4, 29 cm⁻¹, 3.1 km/s, 5.4 ps, 3.0%; branch 1 at q = (1/13, 0, 1/5), ×4, 16 cm⁻¹, 1.8 km/s, 15 ps, 3.0%. The modes nearest Γ also stand for the longer waves that the mesh misses, so their shares, and those of the lowest frequencies, depend on the mesh. The four-phonon rates are sampled at random, so the lifetime and share of a mode that is scattered mostly that way can be far off.", "It would be 30% higher without four-phonon scattering, the same with one isotope of each element, and the same by relaxation times, which treat every collision as resisting the flow. Tunnelling between modes gives 50% of it, or 0.25 W/(m K), which is left out of the shares of the heat above. Our own correction for the longest sound waves, which phono3py's mesh samples poorly, gives 9% of the conductivity. In grains of 100 nm, whose walls scatter every phonon, it is 0.46 W/(m K), or 92% as much. That includes 0.25 W/(m K) of tunnelling, which was calculated again with the walls' scattering added to the modes' widths. Of the heat in those grains, tunnelling aside, half is carried below 35 cm⁻¹ and nine tenths below 142, and the lowest three branches carry 53%. With tunnelling, the conductivity within such a grain is 0.64 W/(m K) along a, 0.31 along b and 0.42 along c. Tunnelling isn't calculated again for the mean values without four-phonon scattering and with one isotope of each element, but is held at 0.25 W/(m K).", "By the fitted force constants, the lowest optical mode at Γ is 36 cm⁻¹, moving the atoms mostly along b, with 53% of its kinetic energy on La (35% on La2 and 18% on La1), 29% on Se (11% on Se5) and 13% on Ag; and the lowest mode of the waves that double the cell, at q = (0, 0, 1/2), is 23 cm⁻¹, moving the atoms mostly along b, with 40% of its kinetic energy on Se, 37% on La (22% on La2 and 15% on La1) and 15% on Ag. Under 40 cm⁻¹ the fit can be off by tens of cm⁻¹, and can hide a weak instability. A mode can be low because its atoms are heavy, so these shares needn't show which atom is held most loosely.", "At 600 K its phonons are strongly damped. Heat then also shifts their frequencies, which is left out, and can change the value by a third or more.", "A separate calculation of its harmonic spectrum, by frozen waves, found no imaginary mode at its own wavevectors."]}, "run_times": {"this_property": ["Drawing of randomly displaced supercells: 1 s on 4 vCPUs (AMD EPYC).", "r²SCAN+rVV10 single point, 82 runs: from 12 s (72 atoms, 4 k-points) to 2.9 min (90 atoms, 12 k-points) on 16 vCPUs, summing to 67 min.", "r²SCAN DFPT permittivity and Born charges with their ground state (18 atoms, 81 k-points, further k-points of its own for the field's response): 3.8 min on 16 vCPUs (Intel Xeon).", "phono3py and FourPhonon, phonon Boltzmann transport with three-phonon scattering and randomly sampled four-phonon processes, after a fit of force constants to given forces (18 atoms, 390 three-phonon q-points): 4.4 min on 16 vCPUs (AMD EPYC).", "Together these used 20 vCPU-hours."]}}